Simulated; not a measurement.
{"formula": "Nb2Se9", "space_group": "P-1", "property": "point defect", "of": {"defect": "Se vacancy", "site": ["Se", "2i", 0.2303, 0.4265, 0.0884]}, "method": {"name": "HSE06 supercell at one k-point, with the atoms held where r²SCAN+rVV10 left them after a search in PBEsol, and corrected for its size", "program": "VASP 6.6.1, with our DFT code for the band gap and the permittivities, and pydefect 0.10.1 for the correction", "known_error": "Seven anion vacancies' levels were 0.5 eV from measured ones on average."}, "caution": "Some of these results are doubtful; see the notes after them.", "values": {"host_band_gap_eV": 1.48, "stable_charges": [1, 0, -2], "further_charges_may_be_stable": true, "transition_levels": [{"charges": "+1/0", "above_valence_band_eV": 0.41, "below_conduction_band_eV": 1.07}, {"charges": "0/-2", "above_valence_band_eV": 1.2, "below_conduction_band_eV": 0.28}]}, "structure": {"cell": {"a": 8.213, "b": 8.351, "c": 8.464, "alpha": 98.83, "beta": 94.66, "gamma": 91.96}, "sites": [["Nb", "2i", 0.0838, 0.1375, 0.1023], ["Nb", "2i", 0.4109, 0.4022, 0.3626], ["Se", "2i", 0.0515, 0.5936, 0.7793], ["Se", "2i", 0.0759, 0.8405, 0.1747], ["Se", "2i", 0.1089, 0.2878, 0.4146], ["Se", "2i", 0.1666, 0.0258, 0.8104], ["Se", "2i", 0.2303, 0.4265, 0.0884], ["Se", "2i", 0.311, 0.6824, 0.5046], ["Se", "2i", 0.4046, 0.0954, 0.1913], ["Se", "2i", 0.4646, 0.3039, 0.6445], ["Se", "2i", 0.4734, 0.6889, 0.917]], "relaxed_in": "r²SCAN+rVV10", "starting_structure": "a calculated one from the Materials Project"}, "ground_state": {"method": "r²SCAN+rVV10", "program": "our DFT code", "energy_above_hull_meV_per_atom": 0, "magnetic_order": "none"}, "notes_on_the_results": {"notes": ["From another starting structure this defect rearranged the whole cell, so a lower form exists, its energies are upper limits, and its levels may be wrong.", "Charges from +2 to −2 were calculated, in a supercell of 66 atoms whose images lie 11.9 Å apart. There, at one mean-value k-point, away from Γ, VASP relaxed 14 defect structures with PBEsol, and then, with r²SCAN+rVV10, the best at each charge that the defect held. A relaxation stops, often at its first step in the second functional, once it is predicted to gain under 4 meV more in the first or 8 meV in the second, and that gain is counted. One that runs out of steps may have up to 50 meV left. The size correction (after Kumagai and Oba) uses a static permittivity of 7 to 22 by axis. Of three sites it is on the one that is lowest at a charge of 0, by 0.27 and 0.33 eV in PBEsol. Its other charges were started only there, and on another site its levels may differ. Of the nine sites that Se has, only three were calculated.", "VASP then ran HSE06 on five of the defect's structures and on the perfect cell, with the atoms held. Those are the states that were stable in r²SCAN or might become so, and the hybrid hasn't tested any other charge. The valence-band top is the perfect cell's highest level, moved by r²SCAN's step from its k-point to the true top, and the gap of 1.5 eV is HSE06's by our DFT code.", "As the Fermi level rises through the gap, the defect's charge goes from +1 to 0, then −2. (+1/0) lies 0.41 eV above the valence-band top and 1.07 eV below the conduction-band bottom. (0/−2) lies 1.20 eV above the valence-band top and 0.28 eV below the conduction-band bottom. It takes more than one electron at once, but there the charge −1 lies 0.07 eV higher, so near that a negative U isn't shown.", "Counting from the valence-band top, the study from r²SCAN+rVV10's energies, in the same gap, has (+2/+1) at 0.02 eV; (+1/0) at 0.44 eV; (0/−2) at 0.98 eV.", "At a charge of 0, its 2 nearest Se (at first 2.66 Å away) move by 0.5 to 0.7 Å inwards, and its 2 nearest Nb (at first 2.69 Å away) move by under 0.05 Å on average. At a charge of +1, with one unpaired electron and 62% of the atoms' spin on two Nb, its 2 nearest Se (at first 2.66 Å away) move about 0.6 Å inwards, and its 2 nearest Nb (at first 2.69 Å away) move about 0.05 Å inwards. At a charge of −2, its 2 nearest Se (at first 2.66 Å away) move by 0.2 to 0.8 Å inwards, and its 2 nearest Nb (at first 2.69 Å away) move about 0.05 Å outwards.", "At a charge of −1 at least one starting structure didn't settle, or rearranged the whole cell, and is left out. That near the conduction-band bottom, and at so high a charge, (0/−2) may not lie in the gap at all, given the error of the correction for the cell's size.", "The remark that a lower form exists rests on a run at a charge of −4, beyond the charges that were calculated here. So a further charge may be stable, but that doesn't show a lower form at any of these.", "The remaining notes are on the crystal's structure and ground state.", "At its size, the gap in r²SCAN+rVV10 is typically 20 to 40% too narrow, by our tests, and can be under half the real one."]}, "run_times": {"this_property": ["Our DFT code, r²SCAN single point, 2 runs (22 atoms): 9 s (3×3×3 k-mesh) and 18 s (80 k-points) on 16 vCPUs (AMD EPYC).", "Our DFT code, r²SCAN single point with band energies, 4 runs (22 atoms): from 10 s (36 k-points, bands at 4 k-points) to 52 s (48 k-points, bands at 151 k-points) on 16 vCPUs (AMD EPYC), summing to 1.9 min.", "Our DFT code, HSE06 single point with band energies (22 atoms, 24 k-points, bands at 3 k-points): 6.0 min on 32 vCPUs (AMD EPYC).", "Our DFT code, r²SCAN DFPT Γ-point phonons, permittivity and Born charges with their ground state (22 atoms, 48 k-points, further k-points of its own for the field's response): 6.9 min on 16 vCPUs (AMD EPYC).", "pydefect, finite-size charge corrections, 18 runs: 2 to 4 s each on 4 vCPUs (AMD EPYC), summing to 48 s.", "Its runs, timed or not, include those on the perfect crystal, and the semilocal search for the defect's structures."]}}